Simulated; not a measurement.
{"formula": "TlCu3S3", "space_group": "Pm-3n", "property": "orbital make-up of the electronic states", "method": {"name": "r²SCAN, with Löwdin's projections of the states", "program": "our DFT code", "known_error": "In our tests on 61 crystals, our DFT code and VASP agreed within 0.05 eV on a centre and 1 point on a share nine times in ten, but another choice of orbitals often changes a share by 10 to 60% of itself, and typically moves a centre by 0.1 eV, or by 0.3 for an early metal's d and 0.7 for a metal's p."}, "notes": ["Our DFT code projects the states on free atoms' orbitals, made orthogonal by Löwdin's method, and our own script averages over energy, so counts and shares are approximate.", "A shell's centre is the mean energy of the middle 80% of its filled states, over all its element's atoms, and its marks are the means around their 10% and 90% points. Its count includes its share of the bonds, so a formally empty shell has one too.", "Energies are from the Fermi level, and states are counted down to −12 eV, or −17 for Tl 6s, Tl 6p and S 3p. A shell may have gaps between its marks, so its centre is a mean and needn't be a level. Weight in a distant band can pull a mark far out, and the centre too.", "Densities of states are of both spins, and are converged to about 5%, except beside narrow peaks and in dips. Those at the Fermi level are averaged over about 0.1 eV, so beside a steep edge they take in its tail.", "The rest of the states lies in shells that aren't named, such as most elements' outer s, or in no orbital, as between the atoms. Most metals' empty p shells aren't projected on, so their neighbours' counts and shares take in part of that weight.", "These states are calculated without spin–orbit coupling, which would split Tl 6p."], "structure": {"cell": {"a": 6.441}, "sites": [["Tl", "2a", 0, 0, 0], ["Cu", "6c", 0.25, 0, 0.5], ["S", "6d", 0.25, 0.5, 0]], "relaxed_in": "r²SCAN", "starting_structure": "a calculated one from the Alexandria database"}, "values": {"filled_shells": {"Tl 6s": {"electrons_per_atom": 2.0, "centre_eV": -4.98, "lower_mark_eV": -6.6, "upper_mark_eV": -2.6}, "Tl 6p": {"electrons_per_atom": 0.9, "centre_eV": null, "lower_mark_eV": null, "upper_mark_eV": -1.3}, "Cu 3d": {"electrons_per_atom": 9.6, "centre_eV": -2.51, "lower_mark_eV": -4.3, "upper_mark_eV": -1.0}, "S 3p": {"electrons_per_atom": 4.8, "centre_eV": -3.54, "lower_mark_eV": -6.0, "upper_mark_eV": -0.5}}, "states_at_the_fermi_level_per_eV_per_atom": 0.64, "mean_states_per_eV_per_atom_in_ranges_from_the_fermi_level": {"−1.5 to 0 eV": 0.86, "−0.3 to 0 eV": 0.8, "0 to 0.3 eV": 0.32, "0 to 1.5 eV": 0.19}, "shares_at_the_fermi_level_percent": {"S 3p": 53, "Cu 3d": 42, "Tl 6p": 1, "the rest": 4}, "states_at_the_fermi_level_per_eV_per_atom_of_its_element": {"Tl 6s": 0.02, "Tl 6p": 0.028, "Cu 3d": 0.62, "S 3p": 0.78}}, "ground_state": {"method": "r²SCAN", "program": "our DFT code", "energy_above_hull_meV_per_atom": 4, "magnetic_order": "none"}, "notes_on_the_results": {"notes": ["Part of Tl 6p lies far down, among the s bands, which pull its lower mark down to −13.7 eV, and can pull its centre too, which comes out at −4.75 eV, so neither is given as a value.", "Within 1.5 eV of the Fermi level the density of states, per eV and atom and averaged over about 0.1 eV, is highest (1.37) at −1.15 eV. It stays above half of that from −2.83 to −0.93 eV, which reaches beyond those 1.5 eV. Within 1.5 eV of the Fermi level it is lowest (0.000) at the upper end of that range."]}, "run_times": {"this_property": ["Our DFT code, r²SCAN single point with density of states (14 atoms, 6×6×6 k-mesh, 10×10×10 k-mesh for the density of states): 12 s on 16 vCPUs (AMD EPYC)."]}}